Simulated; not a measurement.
{"formula": "Ta3VS6", "space_group": "P6_322", "property": "band gap", "method": {"name": "HSE06, without phonons or spin–orbit coupling", "program": "dft", "known_error": "In our tests HSE06 left no gap in two magnets that are measured to have one of about 1 eV or more."}, "notes": ["The calculation keeps the crystal's symmetry, so it could miss a gap that needs orbitals or charges to order, or atoms to pair.", "The remaining notes are on the crystal's structure and ground state.", "r²SCAN can give a metal moments that are too large, or that the real one lacks, and can choose the wrong order."], "caution": "The crystal's structure or ground state is in some doubt; see the notes after the results.", "structure": {"cell": {"a": 5.766, "c": 12.261}, "sites": [["Ta", "2a", 0, 0, 0], ["Ta", "4f", "1/3", "2/3", 0.502], ["V", "2c", "1/3", "2/3", 0.25], ["S", "12i", 0.0019, 0.3335, 0.1275]], "relaxed_in": "r²SCAN", "starting_structure": "a calculated one from the Materials Project"}, "values": {"band_gap_eV": 0.0}, "measured": ["Measured: band gap 0 eV (metallic, no gap)."], "ground_state": {"method": "r²SCAN", "program": "dft", "energy_above_hull_meV_per_atom": 0, "band_gap_eV": 0.0, "band_gap_with_spin_orbit_eV": 0.0, "magnetic_order": "antiferromagnetic"}, "notes_on_the_results": {"notes": ["The bands touch, cross or nearly do, so any gap is under 0.05 eV.", "The band edges aren't followed once the gap has closed, so how far the bands overlap or have crossed is unknown.", "The remaining notes are on the crystal's structure and ground state.", "The ground state's bands, in r²SCAN, touch or overlap only slightly, and that functional can close a real gap.", "Spin–orbit coupling takes the ground state's density of states at the Fermi level from 0.06 to 0.10 per eV per atom."]}, "run_times": {"this_property": ["HSE06 single point with band energies, 3 runs (40 atoms, 16 k-points, spin-polarised): from 3.2 min (bands at 9 k-points) to 6.0 min (bands at 14 k-points) on 32 vCPUs (AMD EPYC), summing to 13 min.", "PBEsol+U single point, 2 runs (40 atoms, 4 k-points, spin-polarised): 16 to 25 s each on 4 vCPUs (AMD EPYC).", "PBEsol+U search for the lowest filling of the orbitals (40 atoms, 4 k-points, spin-polarised, light settings): 3.6 min on 4 vCPUs (AMD EPYC).", "Together these used 7.4 vCPU-hours."]}}